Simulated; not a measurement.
{"formula": "MoMnRuAl", "space_group": "F-43m", "property": "magnetocrystalline anisotropy and orbital moments", "method": {"name": "r²SCAN with spin–orbit coupling, in the projected form, by second variation, summed by tetrahedra", "program": "dft", "known_error": "On 20 ferromagnetic metals in our tests, given their measured structures and orders, it had the measured easy direction for 16 and the anisotropy constant within a factor of two for 10, but another order can reverse its sign. r²SCAN has no unique form for spins that can tilt. On 60 random magnets with small cells, in the DFT code but with smearing, older PAW data and coarser k-meshes, the spin–orbit part in its multicollinear form, which we trust less, differed from the projected form's by a median of 21%, and had the other sign for 6. In the projected form, second variation came within 10% of self-consistent runs for 56 of the 58 of those that had both."}, "notes": ["The anisotropy is for 0 K, and includes the dipolar energy. We haven't tested the orbital moments against measurements.", "The remaining notes are on the crystal's structure and ground state.", "r²SCAN can give a metal moments that are too large, or that the real one lacks, and can choose the wrong order."], "values": {"anisotropy_constant_MJ_per_m3": -0.76, "anisotropy_energy_meV_per_magnetic_atom": -0.27, "easy_plane_at_right_angles_to": "c", "direction_is_clear_of_the_k_point_error": true, "orbital_moments_μB": {"spins along c": {"Mn": 0.019, "Ru": 0.008}, "spins along a": {"Mn": 0.021, "Ru": 0.004}}}, "structure": {"cell": {"a": 6.089}, "sites": [["Mo", "4a", 0, 0, 0], ["Mn", "4c", 0.25, 0.25, 0.25], ["Ru", "4d", 0.75, 0.75, 0.75], ["Al", "4b", 0.5, 0.5, 0.5]], "relaxed_in": "r²SCAN", "starting_structure": "a calculated one from the Open Quantum Materials Database"}, "ground_state": {"method": "r²SCAN", "program": "dft", "energy_above_hull_meV_per_atom": 165, "magnetic_order": "antiferromagnetic"}, "notes_on_the_results": {"notes": ["In the calculated order, spins are opposed in 2/3 of the Mn–Mn pairs at 4.31 Å and in none at 6.09 Å. The real crystal's pattern can be another.", "Spin–orbit coupling is added to the collinear state by second variation. In r²SCAN the spin moments within atomic spheres are Mn ±3.31, Ru ±0.25 μB.", "The spins lie in the plane at right angles to c. Along c they cost 0.266 meV per magnetic atom more, so K = −0.76 MJ/m³, to within about 0.04 from the k-points and how they are summed. The order has less symmetry than the crystal, and this is for the domain whose spins are reversed by the shortest step along [011] and kept by that along [110].", "In meV per magnetic atom, the energy along a less that along c is made of −0.232 from spin–orbit coupling in second variation with smearing, +0.010 from removing the smearing and −0.044 from the dipolar fields between the atoms (without a sample's shape). Half the change in each element's spin–orbit energy is Mo +0.008, Mn −0.018, Ru −0.229, Al +0.002. That splits what two elements cause together equally between them, and would add up to the first part if second order were exact.", "Orbital moments are means over a site's atoms, projected on orthogonalised (Löwdin) atomic orbitals, in second variation, and positive where parallel to the atom's spin.", "The dipolar part is summed over the spin density of the run without spin–orbit coupling. It leaves out each atom's field on itself, taking an atom to be all the points that lie nearest to it. With touching spheres as the atoms, it would be −0.043 meV per magnetic atom, in place of −0.044.", "In its projected form, r²SCAN sees the spin density only along the direction that is being tested, so a tilt of the spins away from that direction has no exchange field.", "The finest k-mesh has 3,456 points. The directions' energies are summed on it by tetrahedra, which have no smearing but converge more slowly with the k-mesh. The density, the spin and orbital moments and the elements' shares have a Gaussian smearing of 0.1 eV. The PAW data and the cutoff, of 528 eV, are the defaults of the DFT code."]}, "run_times": {"this_property": ["r²SCAN single point (8 atoms, 432 k-points, spin-polarised): 54 s on 4 vCPUs (Intel Xeon).", "NumPy and SciPy, dipolar sum over the spin density: 7 s on 4 vCPUs (Intel Xeon).", "r²SCAN single point with force-theorem magnetic anisotropy, continued from the converged state (8 atoms, 432 k-points, 3,456-point k-mesh for the non-self-consistent bands, spin-polarised): 8.3 min on 4 vCPUs (Intel Xeon).", "Together these used 37 vCPU-minutes."]}}